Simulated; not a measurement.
{"formula": "Zr2Co2Zn", "space_group": "Immm", "property": "altermagnetism and spin splitting", "method": {"name": "r²SCAN", "program": "dft", "known_error": "Its classing of a given order agreed with a second analysis for all 137 antiferromagnets in our tests, so it is as sure as the calculated order and structure."}, "notes": ["The remaining notes are on the crystal's structure and ground state.", "r²SCAN puts the magnetic metals Cr, Fe and Co too low in energy beside many of their compounds, so one that has been made can seem unstable, most of all where that element is among its competing phases.", "r²SCAN can give a metal moments that are too large, or that the real one lacks, and can choose the wrong order."], "values": {"is_altermagnet": false, "largest_spin_moment_within_a_sphere_μB": 0.93}, "structure": {"cell": {"a": 4.124, "b": 5.141, "c": 7.472}, "sites": [["Zr", "4i", 0, 0, 0.2911], ["Co", "4g", 0, 0.282, 0], ["Zn", "2b", 0, 0.5, 0.5]], "relaxed_in": "r²SCAN", "starting_structure": "a calculated one from the Open Quantum Materials Database"}, "ground_state": {"method": "r²SCAN", "program": "dft", "energy_above_hull_meV_per_atom": 40, "magnetic_order": "antiferromagnetic"}, "notes_on_the_results": {"notes": ["In the calculated order, spins are parallel out to 4.12 Å, and opposed in all of the Co–Co pairs at 4.28 Å and in none at 4.69 Å. The real crystal's pattern can be another.", "It isn't an altermagnet, since a translation takes one spin's atoms to the other's, which makes the two spins' bands the same at every k-point. None of the orders that were searched is one."]}}